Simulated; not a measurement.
{"formula": "Ca4InSn2", "space_group": "R-3m", "property": "relaxed structure and formation energy", "method": {"name": "r²SCAN", "program": "dft", "known_error": "On alloys and other crystals with few anions or none in our tests, it missed measured formation enthalpies by 0.05 eV per atom and volumes by 1.5% on average. Its competing phases and elements may have used any of our builds. Put on one zero, their energies agreed within 0.13 meV per atom in nine of ten, but about one magnetic run in fifty ended in another state."}, "notes": ["A learned potential took the relaxation's first steps, and DFT finished it. No distortion of lower symmetry was looked for, except any that an order of spins or orbitals brings, so the crystal may be unstable against one.", "The values with spin–orbit coupling rest on a further run, with no atom moved. All the others leave it out.", "The hull is built from a list of measured and predicted phases of these elements, in the same method. Most of those were relaxed by a learned potential and then loosely by DFT, which in a few left the potential's cell as it was.", "The states at the Fermi level are averaged over about 0.1 eV.", "A label such as Ca1 counts that element's sites, in the structure's order.", "The formation energy is relative to fcc Ca, tetragonal In and grey Sn.", "Our list of phases has no other structure of this formula, so none was compared.", "r²SCAN puts grey tin, the reference for Sn, about 0.1 eV per atom too far below white tin, the metal (against the real difference in Mehl et al., arXiv:2010.07168). So a metal's formation energy can be about 0.1 eV too high for each Sn atom, as our fit to measured intermetallics also finds, with a wide scatter. That changes its energy above the hull only where elemental Sn is a competing phase."], "structure": {"cell": {"a": 5.377, "c": 26.284}, "sites": [["Ca", "6c", 0, 0, 0.1266], ["Ca", "6c", 0, 0, 0.378], ["In", "3a", 0, 0, 0], ["Sn", "6c", 0, 0, 0.2497]], "relaxed_in": "r²SCAN", "before_relaxation": {"source": "a calculated one from the Alexandria database", "space_group": "R-3m", "cell": {"a": 5.397, "c": 26.29}, "sites": [["Ca", "6c", 0, 0, 0.1272], ["Ca", "6c", 0, 0, 0.3789], ["In", "3a", 0, 0, 0], ["Sn", "6c", 0, 0, 0.2505]]}}, "values": {"formation_energy_eV_per_atom": -0.635, "energy_above_hull_meV_per_atom": 91, "cohesive_energy_eV_per_atom": 3.1, "band_gap_eV": 0.0, "states_at_fermi_level_per_eV_per_atom": 0.47, "unenhanced_sommerfeld_coefficient_mJ_per_K2_per_mol_of_atoms": 1.12, "density_g_per_cm3": 3.88, "volume_Å3_per_atom": 31.33, "magnetic_order": "none", "formation_energy_with_spin_orbit_eV_per_atom": -0.638, "band_gap_with_spin_orbit_eV": 0.0, "states_at_fermi_level_with_spin_orbit_per_eV_per_atom": 0.51, "dimensions_of_bonding": 3, "is_polar": false, "nearest_neighbours_Å": {"Ca–Sn": 3.24, "Ca–In": 3.32}, "neighbours": {"Ca1": "4 Sn (1 at 3.24 and 3 at 3.30 Å), 1 In at 3.33 Å and 6 Ca (3 at 3.75 and 3 at 3.78 Å)", "Ca2": "4 Sn (3 at 3.27 and 1 at 3.37 Å), 3 In at 3.32 Å and 3 Ca at 3.78 Å", "In": "8 Ca (6 at 3.32 and 2 at 3.33 Å)", "Sn": "8 Ca at 3.24 to 3.37 Å"}, "shortest_distances_of_other_pairs_Å": {"In–Sn": 3.8}, "lowest_mixture_of_other_formulas": [{"formula": "Ca2Sn", "space_group": "Pnma", "share_of_atoms": 0.643, "formation_energy_eV_per_atom": -0.766, "structure_is_from": "the Materials Project"}, {"formula": "CaIn2", "space_group": "P6_3/mmc", "share_of_atoms": 0.214, "formation_energy_eV_per_atom": -0.594, "structure_is_from": "the Materials Project"}, {"formula": "CaSn", "space_group": "Cmcm", "share_of_atoms": 0.143, "formation_energy_eV_per_atom": -0.75, "structure_is_from": "the Materials Project"}], "energy_above_that_mixture_meV_per_atom": 91}, "notes_on_the_results": {"notes": ["No lower state came from starting with parallel or opposed spins."]}, "run_times": {"relaxation_and_ground_state": ["The learned potential PET-MAD, first guess at the structure, which DFT may not use (7 atoms): 12 s on 4 vCPUs (AMD EPYC).", "r²SCAN single point, 6 runs (7 atoms): from 8 s (200 k-points, light settings) to 21 s (196 k-points, spin-polarised, light settings) on 4 vCPUs (Intel Xeon), summing to 85 s.", "r²SCAN single point, 3 runs (14 atoms, spin-polarised, light settings): from 10 s (98 k-points) to 19 s (100 k-points) on 16 vCPUs (Intel Xeon), summing to 41 s.", "r²SCAN relaxation (7 atoms, 196 k-points, 4 steps): 16 s on 4 vCPUs (Intel Xeon).", "r²SCAN single point with band energies (7 atoms, 242 k-points, bands at 98 k-points): 33 s on 4 vCPUs (Intel Xeon).", "r²SCAN single point with density of states (7 atoms, 108 k-points, 864-point k-mesh for the density of states): 15 s on 4 vCPUs (Intel Xeon).", "r²SCAN+SOC single point with density of states (7 atoms, 108 k-points, 864-point k-mesh for the density of states): 16 s on 16 vCPUs (Intel Xeon).", "Together these used 26 vCPU-minutes."]}}